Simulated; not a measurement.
{"formula": "Li3TaO4", "space_group": "C2/c", "property": "point defect", "of": {"defect": "Li on Ta's site"}, "method": {"name": "r²SCAN supercell at one k-point, searched from several starting structures in PBEsol, corrected for its size, and set against HSE06's band edges", "program": "VASP 6.6.1, with our DFT code for the band edges and the permittivity, our DFT code for the search for higher spins, and pydefect 0.10.1 for the correction", "known_error": "This sort of defect wasn't checked systematically, but donors' levels deeper than 0.1 eV were 0.4 eV from measured ones on average, and anion vacancies' 0.6 eV; formation energies were 0.5 eV off for Schottky and Frenkel pairs, nearly all in halides, and a like calculation of neutral oxygen vacancies was 0.8 eV off."}, "notes": ["Charges from +4 to −4 were calculated, in a supercell of 128 atoms whose images lie 9.3 Å apart. There, at one mean-value k-point, away from Γ, VASP relaxed 35 defect structures with PBEsol, and then, with r²SCAN, the best at each charge that the defect held. A relaxation stops, often at its first step in the second functional, once it is predicted to gain under 4 meV more in the first or 8 meV in the second, and that gain is counted. One that runs out of steps may have up to 50 meV left. The size correction (after Kumagai and Oba) uses a static permittivity of 14 to 21 by axis.", "The remaining notes are on the crystal's structure and ground state.", "In a wide-gap oxide of Ti, V, Nb, Ta, Mo or W, the gap in r²SCAN is typically 0 to 15% below the measured edge of absorption, by our tests."], "values": {"host_band_gap_eV": 6.21, "stable_charges": null, "transition_levels": [{"charges": "+3/+2", "above_valence_band_eV": null, "below_conduction_band_eV": null}, {"charges": "+2/0", "above_valence_band_eV": null, "below_conduction_band_eV": null}, {"charges": "0/-1", "above_valence_band_eV": null, "below_conduction_band_eV": null}, {"charges": "-1/-2", "above_valence_band_eV": 2.52, "below_conduction_band_eV": 3.7}, {"charges": "-2/-3", "above_valence_band_eV": 2.9, "below_conduction_band_eV": 3.32}, {"charges": "-3/-4", "above_valence_band_eV": 3.23, "below_conduction_band_eV": 2.98}], "formation_energy_with_fermi_level_at_valence_band_top_eV": {"+3": null, "+2": 1.99, "+1": 3.26, "0": null, "-1": 5.89, "-2": 8.41, "-3": 11.3, "-4": 14.53}, "formation_energy_with_fermi_level_in_mid_gap_eV": 1.98, "growth_for_these_energies": {"favours_the_defect": "most", "chemical_potentials_from_elements_at_0_K_eV": {"Li": -2.62, "Ta": -9.42}, "in_equilibrium_with": ["O₂ gas at 1000 K and 1 bar", "solid Li₈Ta₂O₉ (structure by analogy)"]}, "opposite_growth": {"chemical_potentials_from_elements_at_0_K_eV": {"Li": -0.99, "Ta": 0.0}, "in_equilibrium_with": ["solid LiTaO₂ (structure by analogy)"], "adds_to_formation_energy_eV": 7.8}, "unpaired_electrons": {"+3": 1, "+2": 0, "0": 2, "-1": 1, "-2": 0, "-3": 1, "-4": 0}, "capture_of_a_carrier": {"charge_before": -4, "captures": "hole", "zero_phonon_line_eV": 3.23, "relaxation_energy_eV": null, "mean_phonon_energy_meV": null, "huang_rhys_factor": null, "classical_barrier_to_nonradiative_capture_eV": null, "emission_peak_if_radiative_eV": null, "emission_width_at_300_K_eV": null}}, "structure": {"cell": {"a": 8.478, "b": 8.494, "c": 9.28, "beta": 117.06}, "sites": [["Li", "8f", 0.0413, 0.1023, 0.1251], ["Li", "8f", 0.1809, 0.3767, 0.3637], ["Li", "8f", 0.1869, 0.1186, 0.8862], ["Ta", "8f", 0.0796, 0.3583, 0.6248], ["O", "8f", 0.0578, 0.3904, 0.1126], ["O", "8f", 0.0606, 0.1372, 0.6179], ["O", "8f", 0.1657, 0.3762, 0.8625], ["O", "8f", 0.1956, 0.1249, 0.3678]], "relaxed_in": "r²SCAN", "starting_structure": "a measured one from the Crystallography Open Database"}, "ground_state": {"method": "r²SCAN", "program": "our DFT code", "energy_above_hull_meV_per_atom": 0, "magnetic_order": "none"}, "notes_on_the_results": {"notes": ["Aligned by the mean electrostatic potential, HSE06's valence-band top lies 0.76 eV below r²SCAN's, and its conduction-band bottom 0.32 eV above r²SCAN's, whose gap is 5.13 eV with the supercell's settings. These values leave out spin–orbit coupling, which narrows the ground state's gap by 0.05 eV. Unless it is said below, a deep level stays put while those edges move, so its depth changes by that edge's shift.", "At a charge of −4, it has 4 O at 1.94 to 2.14 Å, where Ta had 6 O at 1.88 to 2.14 Å (of which 2 O are now 2.38 Å away). At a charge of −3, with one unpaired electron and 90% of the atoms' spin on two O, it has 6 O at 2.01 to 2.19 Å, where Ta had 6 O at 1.88 to 2.14 Å. At a charge of −2, it has 6 O at 1.88 to 2.15 Å, where Ta had 6 O at 1.88 to 2.14 Å, and lies 0.4 Å off the site. At a charge of −1, with one unpaired electron and 93% of the atoms' spin on two O, it has 6 O at 1.91 to 2.15 Å, where Ta had 6 O at 1.88 to 2.14 Å, and lies 0.5 Å off the site, and 2 O atoms have moved 0.7 to 0.8 Å off their sites. At a charge of 0, with two unpaired electrons and 82% of the atoms' spin on three O, it has 6 O at 1.88 to 2.09 Å, where Ta had 6 O at 1.88 to 2.14 Å, and lies 0.6 Å off the site, and 2 O atoms have moved 0.8 Å off their sites.", "Where a closed shell's last filled and first empty orbitals lay close in energy and were at least partly localised, our DFT code relaxed it in r²SCAN both without spin and as a triplet. For the charge of 0, where they lay 0.06 eV apart, the triplet was then relaxed in VASP too, and there it lies 0.66 eV lower than the closed shell, and so takes its place. No state with opposed spins and no net moment was sought.", "At a charge of −4 the defect can capture a hole from the valence-band top, which frees 3.23 eV. The energy that the atoms then give to phonons is uncertain, since before they move the captured carrier may lie partly in a band, so it isn't given, and nor is what follows from it. Any error in HSE06's gap passes into these energies. The hole is taken from its band's edge, though by this method it first traps itself in this crystal, by 0.82 eV, which would lower the zero-phonon line by as much.", "This method gives each carrier all of its band edge's move from r²SCAN to HSE06, or none of it, though a carrier may really take a part. Carriers that several atoms near the defect share are given none, which may leave the calculated state too low at a charge of +4, +3, +2, +1 and 0. Carriers in a wide orbital are given all of it, which raises the calculated state by 1.5 eV at a charge of +4, and may be too much. So the energy at a charge of +4, +3 or 0 turns on that, and isn't settled. That leaves the list of stable charges and the levels (+3/+2), (+2/0) and (0/−1) unsettled.", "These numbers aren't settled, and are only for information. The charges that came out stable are +3, +2, 0, −1, −2, −3 and −4. With the Fermi level at the valence-band top, the formation energy came out at 3.01 eV at a charge of +4, 1.14 eV at +3 and 4.51 eV at 0. Counted from the valence-band top, the runs put the level (+3/+2) at 0.84 eV, the level (+2/0) at 1.26 eV and the level (0/−1) at 1.38 eV.", "O₂ is taken as no richer than at 1000 K and 1 bar, and all else is at 0 K. With the Fermi level less than 2.58 eV below the conduction-band bottom its energy is below zero, so it would form until it had pushed the Fermi level back.", "The size correction reaches 2.2 eV, so the energy at a charge of −4 is less sure. By this method, the last hole at a charge of +3 is bound hardly more deeply, if at all, than one that traps itself in the perfect crystal, which gains 0.82 eV with its self-interaction avoided. So it may belong or pass to the host, and that charge may not be stable. Its structure at a charge of +3 and +2 isn't described here, and may differ by bonds that are broken or made. Each charge's spin was chosen in PBEsol, unless a triplet was run as above, and at a k-point that splits degenerate levels, so a higher one may be the true one. This Li has no valence electron left to give once the defect's charge is −4, so at −2 the further holes are on the host's atoms, some of which may have formed a new bond. Only the nearest neighbours are listed, so longer bonds may be left out. In such a compound of Ta, HSE06's gap may be too wide as well as too narrow, and the levels' depths err with it. The edges' error also passes into the formation energies of charged states, and of those with a shallow or localised carrier."]}, "run_times": {"this_property": ["Our DFT code, r²SCAN single point (32 atoms, 32 k-points): 11 s on 4 vCPUs (AMD EPYC).", "Our DFT code, HSE06 single point with band energies (32 atoms, 18 k-points, bands at 3 k-points): 64 s on 16 vCPUs (AMD EPYC).", "Our DFT code, r²SCAN single point with band energies (32 atoms, 72 k-points, bands at 4 k-points): 7 s on 16 vCPUs (AMD EPYC).", "Our DFT code, r²SCAN DFPT Γ-point phonons, permittivity and Born charges with their ground state (32 atoms, 32 k-points, further k-points of its own for the field's response): 52 s on 16 vCPUs (AMD EPYC).", "pydefect, finite-size charge corrections, 40 runs: 2 to 6 s each on 4 vCPUs, summing to 2.1 min.", "Our DFT code, r²SCAN relaxation of a supercell's atoms, to compare its spins, 2 runs (128 atoms, 1 k-point): 2.9 min (2 steps) and 14 min (spin-polarised, 6 steps) on 4 vCPUs (Intel Xeon).", "Its runs, timed or not, include those on the perfect crystal, and any on an element, but not those behind its hull of competing phases."]}}